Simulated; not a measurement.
{"formula": "PmCl3", "space_group": "P6_3/mmc", "property": "relaxed structure and formation energy", "method": {"name": "r²SCAN+rVV10", "program": "our DFT code", "known_error": "On crystals of molecules or chains in our tests, it missed measured formation enthalpies by 0.07 eV per atom and volumes by 3% on average. Its competing phases and elements may have used any of our builds. Put on one zero, their energies agreed within 0.13 meV per atom in nine of ten, but about one magnetic run in fifty ended in another state."}, "notes": ["The hull is built from a list of measured and predicted phases of these elements, in the same method. Most of those were relaxed by a learned potential and then loosely by DFT, which in a few left the potential's cell as it was.", "The density takes Pm's mass number as 145.", "The formation energy is relative to double hcp Pm and Cl₂ molecules.", "Pm is calculated as trivalent, with its 4f electrons held in the core, so their moment and levels are left out. Its PAW file is pslibrary's, regenerated with an added f projector that was set by agreement with VASP.", "Holding 4f in the core leaves false steps in formation energy from one lanthanide to the next. The energy above the hull mostly cancels these steps. A frozen 4f shell overstates the lanthanides' contraction. In our r²SCAN tests against measured cells, insulators' volumes were typically 2% too large with Pr or Nd and 1 to 2% too small with Dy to Tm, against 0.5% too large with Y, La or Lu.", "Promethium has no stable isotope, so this crystal is radioactive.", "The gap in r²SCAN+rVV10 is usually too narrow, but the 4f levels that are left out, above all Pr's and Tb's, can really lie inside a wide gap, and make the real one narrower still."], "structure": {"cell": {"a": 8.931, "c": 3.749}, "sites": [["Pm", "2c", "1/3", "2/3", 0.25], ["Cl", "6h", 0.7956, 0.5912, 0.25]], "relaxed_in": "r²SCAN+rVV10", "before_relaxation": {"source": "a calculated one from the Materials Project", "space_group": "P6_3/mmc", "cell": {"a": 9.286, "c": 3.743}, "sites": [["Pm", "2c", "1/3", "2/3", 0.25], ["Cl", "6h", 0.791, 0.582, 0.25]]}}, "values": {"formation_energy_eV_per_atom": -2.561, "energy_above_hull_meV_per_atom": 195, "band_gap_eV": 3.53, "gap_is_direct": true, "least_direct_gap_eV": 3.53, "density_g_per_cm3": 3.22, "volume_Å3_per_atom": 32.37, "magnetic_order_without_4f_moments": "none", "dimensions_of_bonding": 1, "is_polar": false, "nearest_neighbours_Å": {"Pm–Cl": 2.74}, "neighbours": {"Pm": "6 Cl at 2.74 Å [PmCl₆ trigonal prism]", "Cl": "2 Pm at 2.74 Å (86° apart)"}, "shortest_distances_of_other_pairs_Å": {"Pm–Pm": 3.75}, "lowest_mixture_of_other_formulas": [{"formula": "PmCl2", "space_group": "P4_2/mnm", "share_of_atoms": 0.75, "formation_energy_eV_per_atom": -2.319, "structure_is_from": "the Materials Project"}, {"formula": "Cl2", "space_group": "Cmce", "share_of_atoms": 0.25, "formation_energy_eV_per_atom": -0.207, "structure_is_from": "the Materials Project"}], "energy_above_that_mixture_meV_per_atom": -770}, "measured": ["Measured on PmCl3 (hexagonal, P63/m): density 4.23 g/cm³ (298 K, X-ray density).", "Measured on PmCl3 (hexagonal, P63/m): density 4.19 g/cm³ (298 K, X-ray density)."], "notes_on_the_results": {"notes": ["DFT reaches this structure both by itself and after a learned potential has taken the relaxation's first steps. No distortion of lower symmetry was looked for, except any that an order of spins or orbitals brings, so the crystal may be unstable against one.", "Through its 6 Cl, Pm shares faces with 2 Pm.", "The strongest bonds, judged by their lengths, form chains, and the shortest contact between those is Cl–Cl at 3.68 Å.", "The crystal lies 195 meV per atom above another structure of this formula, one built by analogy with a form of CeCl₃, in space group P6_3/m. That structure has a formation energy of −2.756 eV per atom and 24.7 Å³ per atom, and is listed with 8 atoms in its primitive cell. On its own mesh of k-points, that structure's gap is 4.8 eV in r²SCAN+rVV10.", "No moments survive from a start with parallel spins.", "The band gap is direct, at Γ."]}, "run_times": {"relaxation_and_ground_state": ["Our DFT code, r²SCAN+rVV10 single point, 2 runs (8 atoms, 54 k-points, spin-polarised): 7 to 31 s each on 4 vCPUs.", "Our DFT code, r²SCAN+rVV10 relaxation, 5 runs (8 atoms): from 6 s (54 k-points, 4 steps) to 29 s (54 k-points, 8 steps) on 4 vCPUs, summing to 78 s.", "Our DFT code, r²SCAN+rVV10 single point with band energies, 2 runs (8 atoms, 54 k-points): 5 s (bands at 3 k-points) and 11 s (bands at 54 k-points) on 4 vCPUs.", "Together these used 8.8 vCPU-minutes."]}}